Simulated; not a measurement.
{"formula": "Cu11As3", "space_group": "Amm2", "property": "relaxed structure and formation energy", "method": {"name": "r²SCAN", "program": "dft", "known_error": "On compounds other than oxides and halides in our tests, it missed measured formation enthalpies by 0.06 eV per atom and volumes by 1.6% on average. Its competing phases and elements may have used any of our builds. Put on one zero, their energies agreed within 0.13 meV per atom in nine of ten, but about one magnetic run in fifty ended in another state."}, "notes": ["A learned potential took the relaxation's first steps, and DFT finished it. No distortion of lower symmetry was looked for, except any that an order of spins or orbitals brings, so the crystal may be unstable against one.", "The hull is built from a list of measured and predicted phases of these elements, in the same method. Most of those were relaxed by a learned potential and then loosely by DFT, which in a few left the potential's cell as it was.", "In our tests the cohesive energies of 22 transition metals missed by 0.4 eV per atom on average, and a compound carries its elements' errors in proportion.", "The states at the Fermi level are averaged over about 0.1 eV.", "A label such as Cu1 counts that element's sites, in the structure's order.", "The formation energy is relative to fcc Cu and black As (not its usual form).", "Our list of phases has no other structure of this formula, so none was compared."], "structure": {"cell": {"a": 4.191, "b": 18.333, "c": 4.586}, "sites": [["Cu", "2a", 0, 0, 0], ["Cu", "4d", 0, 0.0715, 0.4873], ["Cu", "4d", 0, 0.2146, 0.4927], ["Cu", "4e", 0.5, 0.0724, 0.1793], ["Cu", "4e", 0.5, 0.1472, 0.6627], ["Cu", "4e", 0.5, 0.2144, 0.1647], ["As", "2b", 0.5, 0, 0.6578], ["As", "4d", 0, 0.1441, -0.0004]], "relaxed_in": "r²SCAN", "before_relaxation": {"source": "a guess, made by putting other elements into another crystal's structure, and relaxing or resizing it with learned potentials", "space_group": "Amm2", "cell": {"a": 4.16, "b": 18.356, "c": 4.6}, "sites": [["Cu", "2a", 0, 0, 0], ["Cu", "4d", 0, 0.0717, 0.4952], ["Cu", "4d", 0, 0.2144, 0.5047], ["Cu", "4e", 0.5, 0.0723, 0.1784], ["Cu", "4e", 0.5, 0.1469, 0.671], ["Cu", "4e", 0.5, 0.2143, 0.1758], ["As", "2b", 0.5, 0, 0.6615], ["As", "4d", 0, 0.1449, 0.0067]]}}, "values": {"formation_energy_eV_per_atom": 0.047, "energy_above_hull_meV_per_atom": 50, "cohesive_energy_eV_per_atom": 3.63, "band_gap_eV": 0.0, "states_at_fermi_level_per_eV_per_atom": 0.19, "unenhanced_sommerfeld_coefficient_mJ_per_K2_per_mol_of_atoms": 0.45, "density_g_per_cm3": 8.71, "volume_Å3_per_atom": 12.58, "magnetic_order": "none", "dimensions_of_bonding": 3, "is_polar": true, "nearest_neighbours_Å": {"Cu–Cu": 2.53, "Cu–As": 2.56}, "neighbours": {"Cu1, Cu2 and Cu4": "8 Cu at 2.53 to 2.74 Å and 4 As at 2.56 to 2.74 Å", "Cu3 and Cu5": "9 Cu at 2.54 to 2.74 Å and 3 As at 2.59 to 2.70 Å", "Cu6": "10 Cu at 2.54 to 2.64 Å and 2 As at 2.57 Å", "As1 and As2": "12 Cu at 2.56 to 2.74 Å [AsCu₁₂ anticuboctahedron]"}, "lowest_mixture_of_other_formulas": [{"formula": "Cu", "share_of_atoms": 0.764}, {"formula": "CuAs10", "space_group": "P-1", "share_of_atoms": 0.236, "formation_energy_eV_per_atom": -0.011, "structure_is_by_analogy": true}], "energy_above_that_mixture_meV_per_atom": 50}, "notes_on_the_results": {"notes": ["Through its 2 to 4 As, each Cu shares faces with 0 to 2 Cu, edges with 2 to 8 Cu, and corners with 18 to 27 Cu (Cu–As–Cu 58 to 180°).", "The relaxed crystal is itself among the listed phases, one built by analogy with a form of Cu₁₁Sb₃.", "No lower state came from starting with parallel spins."]}, "run_times": {"relaxation_and_ground_state": ["The learned potential PET-MAD, first guess at the structure, which DFT may not use (14 atoms): 12 s on 4 vCPUs (Intel Xeon).", "r²SCAN single point, 2 runs (14 atoms): 30 s (48 k-points, spin-polarised) and 41 s (243 k-points, light settings) on 4 vCPUs (Intel Xeon).", "r²SCAN single point, 3 runs (14 atoms): from 26 s to 36 s (both of those: 243 k-points, spin-polarised, light settings) on 16 vCPUs (Intel Xeon), summing to 95 s.", "r²SCAN relaxation (14 atoms, 192 k-points, 4 steps): 30 s on 16 vCPUs (Intel Xeon).", "r²SCAN single point with band energies (14 atoms, 270 k-points, bands at 216 k-points): 62 s on 16 vCPUs (Intel Xeon).", "Together these used 55 vCPU-minutes."]}}